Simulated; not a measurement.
{"formula": "Cs2Cu2AuI6", "space_group": "C2/m", "property": "effective masses", "method": {"name": "r²SCAN+rVV10 without spin–orbit coupling or phonons, as the bare bands' conductivity masses, averaged over each edge's carriers at 300 K", "program": "The DFT code and BoltzTraP2 26.3.1", "known_error": "We have no test on magnets, whose masses depend strongly on the functional."}, "notes": ["A carrier's mass is the harmonic mean over directions.", "The distance to the next band is the least at one k-point, among the states within 0.1 eV of the edge.", "The masses are averaged over magnetic domains.", "Spin–orbit coupling on its heavy atoms can change the masses markedly.", "The moments are held in their order, which a real crystal may have lost at 300 K. Another order, even of nearly the same energy, can halve or double a heavy mass.", "The remaining notes are on the crystal's structure and ground state.", "r²SCAN binds monovalent Cu in halides too weakly against divalent Cu and the metal, by 0.3 to 0.5 eV for each Cu atom in our tests against measurement. So it makes the real CuCl, CuBr and CuI unstable, and halides with less Cu too stable.", "r²SCAN+rVV10 can choose the wrong magnetic order, or give one to a crystal that really has none."], "caution": "Some of these results are doubtful; see the notes after them.", "structure": {"cell": {"a": 15.382, "b": 7.865, "c": 6.825, "beta": 96.3}, "sites": [["Cs", "4i", 0.1924, 0, 0.7238], ["Cu", "4i", 0.4773, 0, 0.2918], ["Au", "2a", 0, 0, 0], ["I", "4i", 0.3139, 0, 0.2478], ["I", "8j", 0.0739, 0.2442, 0.259]], "relaxed_in": "r²SCAN+rVV10", "starting_structure": "a calculated one from the Alexandria database"}, "values": {"electron_mass_mₑ": 0.72, "electron_masses_by_direction_mₑ": {"along b": 0.25, "at 17° from the normal to the ab plane": 8.5, "at 17° from a": 39}, "electron_density_of_states_mass_mₑ": 3.4, "effective_density_of_conduction_states_at_300_K_per_cm3": 1.6e+20, "distance_to_the_next_conduction_band_of_its_spin_eV": 1.59, "hole_mass_mₑ": 2.5, "hole_masses_by_direction_mₑ": {"along b": 1.3, "normal to the ab plane": 2.6, "along a": 18}, "hole_density_of_states_mass_mₑ": 4.4, "effective_density_of_valence_states_at_300_K_per_cm3": 2.3e+20, "distance_to_the_next_valence_band_of_its_spin_eV": 0.2}, "ground_state": {"method": "r²SCAN+rVV10", "program": "dft", "energy_above_hull_meV_per_atom": 64, "magnetic_order": "antiferromagnetic"}, "notes_on_the_results": {"notes": ["The gap of these bands, 0.14 eV, is well under HSE06's, 0.66, so a light band's mass is probably too light.", "The magnetic cell is twice as large as the crystal's primitive cell. That folds the bands, so the next band can be the same one, brought from another wavevector.", "The remaining notes are on the crystal's structure and ground state.", "The crystal's relaxation moved far from the starting structure.", "The ground state's band edges weren't searched for again with spin–orbit coupling, so its gap with that may be too wide.", "In r²SCAN+rVV10, a gap as narrow as this crystal's is often half the real one, or less."]}, "run_times": {"this_property": ["r²SCAN+rVV10 single point with band energies, 7 runs (22 atoms, 128 k-points, spin-polarised): from 2.3 min (bands at 1 k-point) to 13 min (bands at 320 k-points) on 16 vCPUs, summing to 53 min.", "BoltzTraP2, band interpolation and Boltzmann transport (22 atoms, 8 bands, 735 irreducible k-points): 23 s on 4 vCPUs (Intel Xeon).", "Together these used 14 vCPU-hours."]}}